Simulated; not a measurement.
{"formula": "C6H4Ag2N4", "space_group": "P2_1/c", "property": "refractive index and optical absorption", "method": {"name": "r²SCAN+rVV10 by independent particles, moved to HSE06's gap, without excitons, local fields, phonons or spin–orbit coupling", "program": "dft", "known_error": "In our tests on 54 crystals with direct gaps over 1.2 eV, it missed the refractive index measured below the gap by 3% on average, while Abbe numbers were about a quarter too high, and absorption near the edge was often only half the measured."}, "notes": ["Local fields would lower the index and the absorption most for light polarised perpendicular to its layers. In our tests on four layered semiconductors, that index less the one within the layers was 0.2 to 0.6 too high, so a large birefringence may be half the real one, and a small one many times too small or of the wrong sign.", "The onsets share the error of HSE06's gap. In our tests on 80 compounds of Cu or Ag, HSE06 missed the measured gap by 0.35 eV on average, and was usually too narrow.", "The remaining notes are on the crystal's structure and ground state.", "The gap in r²SCAN+rVV10 is typically 20 to 30% too narrow, by our tests."], "values": {"refractive_index_at_long_wavelengths": 2.05, "electronic_permittivity": 4.21, "refractive_index_at_589_nm": 2.14, "refractive_index_at_589_nm_by_polarisation": {"at 19° from c": 1.92, "along b": 2.19, "at 25° from a": 2.29}, "birefringence_at_long_wavelengths": 0.335, "birefringence_at_589_nm": 0.373, "abbe_number": 15, "onset_of_direct_absorption_at_1_per_μm_eV": 3.63, "onset_above_band_gap_eV": 0.21, "onset_of_direct_absorption_at_10_per_μm_eV": 3.91, "direct_absorption_at_589_nm_per_μm": 0, "efficiency_of_an_ideal_solar_cell_0.5_μm_thick_by_direct_absorption_percent": 0.9}, "structure": {"cell": {"a": 9.219, "b": 5.919, "c": 6.381, "beta": 95.72}, "sites": [["Ag", "4e", 0.0027, 0.1963, 0.1777], ["C", "4e", 0.3305, 0.6938, 0.9821], ["C", "4e", 0.3353, 0.15, 0.3497], ["C", "4e", 0.424, 0.5106, 0.9605], ["N", "4e", 0.197, 0.6445, 0.8921], ["N", "4e", 0.2001, 0.0671, 0.3085], ["H", "4e", 0.3526, 0.6448, 0.5572], ["H", "4e", 0.3611, 0.1823, 0.7984]], "relaxed_in": "r²SCAN+rVV10", "starting_structure": "a measured one from the Crystallography Open Database"}, "ground_state": {"method": "r²SCAN+rVV10", "program": "dft", "energy_above_hull_meV_per_atom": 310, "magnetic_order": "none"}, "notes_on_the_results": {"notes": ["Every transition is moved up by 0.62 eV, which makes the least direct gap 3.43 eV, as in HSE06. That is also its band gap, to within 0.02 eV.", "The transition across r²SCAN+rVV10's least direct gap, at Γ, is forbidden or nearly so: its Kane energy 2|p|²/m is under 0.01 eV. The first transition at that point whose mean Kane energy is 1 eV or more lies 0.57 eV higher.", "The polarisations' onsets lie close together: their spread, from where one reaches 1 per μm to where all do, is 0.05 eV.", "Up to 10 eV, the mean ε₂, smoothed, has peaks of 3.4 at 4.1 eV, 3.5 at 4.6 eV, 7.2 at 5.6 eV and 3.0 at 8.1 eV.", "The remaining notes are on the crystal's structure and ground state.", "Its volume ends 6% smaller than in the measured structure from which it began. The calculation leaves out thermal and zero-point expansion."]}, "run_times": {"this_property": ["HSE06 single point with band energies (32 atoms, 24 k-points, bands at 5 k-points): 33 s on 16 vCPUs (AMD EPYC).", "r²SCAN+rVV10 single point with independent-particle optics, 2 runs (32 atoms, 48 k-points): 13 s (1 k-point for the optics, 47 empty bands) and 6.3 min (82 empty bands) on 16 vCPUs (AMD EPYC).", "Together these used 1.9 vCPU-hours."]}}